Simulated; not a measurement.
{"formula": "SiO2", "space_group": "P3_221", "property": "a dopant's or impurity's charge states, levels and formation energy", "of": {"defect": "interstitial B"}, "series": ["Guests between the atoms in SiO2 (P3_221)", "B between the atoms in different crystals"], "results": {"r²SCAN": {"method": {"name": "r²SCAN supercell at one k-point, searched from several starting structures in PBEsol, corrected for its size, and set against HSE06's band edges, with the energies of the states that are stable or nearly so from a larger supercell of 162 atoms", "program": "VASP 6.6.1 for the supercells and the alignment of the band edges, and our DFT code for the host's permittivities, gap in HSE06 and competing phases, with our own scripts for the search, the relaxations and the size correction", "known_error": "As it's run here, against 10 measured levels of interstitials (all in Si or Ge), this method was 0.08 eV off on average, or 7% of the gap (18% at worst), where guessing mid-gap is 27% off. Any that it didn't find in the gap (2) count as at its edge. That passed our mark. The tests of the method as it's run here weren't blind: the calculation, and our rules for which values count, were refined after results on those cases had been seen, though nothing was fitted to them. Formation energies were checked only for 8 interstitial 3d metals in Si, and were 0.43 eV (16%) from measured ones on average, and mostly too low.", "formation_energies": "They are VASP's, all lowered by 0.09 eV, which is our DFT code's difference from it on single points at a charge of +1, each with its own elements. That is because VASP's PAW files here are lighter."}, "values": {"host_band_gap_in_HSE06_eV": 7.79, "stable_charges": [3, 1, -1, -2], "further_charges_may_be_stable": true, "transition_levels": [{"charges": "+3/+1", "above_valence_band_eV": 2.56, "below_conduction_band_eV": 5.24}, {"charges": "+1/-1", "above_valence_band_eV": 4.82, "below_conduction_band_eV": 2.98}, {"charges": "-1/-2", "above_valence_band_eV": 7.37, "below_conduction_band_eV": 0.42}], "formation_energy_with_fermi_level_at_valence_band_top_eV": {"+3": -5.37, "+2": -1.98, "+1": -0.26, "0": 4.59, "-1": 9.37, "-2": 16.74, "-3": 25.32}, "formation_energy_with_fermi_level_in_mid_gap_eV": 3.64, "growth_for_these_energies": {"favours_the_defect": "most", "chemical_potentials_from_elements_at_0_K_eV": {"B": -0.12}, "in_equilibrium_with": ["elemental Si", "solid B₆O from the Materials Project"]}, "unpaired_electrons": {"+3": 0, "+1": 0, "-1": 0, "-2": 1}, "capture_of_a_carrier": {"charge_before": -1, "captures": "hole", "zero_phonon_line_eV": 4.78, "relaxation_energy_eV": 1.52, "mean_phonon_energy_meV": null, "huang_rhys_factor": null, "classical_barrier_to_nonradiative_capture_eV": null, "emission_peak_if_radiative_eV": 3.26, "emission_width_at_300_K_eV": 0.87}}, "bader_charges": {"method": "Bader's partition of r²SCAN's density in our DFT code, on VASP's structures and spins, in units of e. They are usually much smaller than formal charges.", "by_the_cell's_charge": {"+3": {"guest": 2.44, "nearest_neighbours": [{"element": "O", "count": 4, "mean_charge": -1.67, "in_the_perfect_crystal": -1.68}]}, "+1": {"guest": 0.96, "nearest_neighbours": [{"element": "O", "count": 2, "mean_charge": -1.67, "in_the_perfect_crystal": -1.68}]}, "−1": {"guest": -0.35, "nearest_neighbours": [{"element": "O", "count": 1, "mean_charge": -1.59, "in_the_perfect_crystal": -1.68}]}, "−2": {"guest": -0.99, "nearest_neighbours": [{"element": "O", "count": 1, "mean_charge": -1.67, "in_the_perfect_crystal": -1.68}]}}}, "second_code": {"method": "Our DFT code repeated the stable states in r²SCAN as single points on VASP's structures and spins, with its own PAW files and its own energies of the elements. It then searched each for a lower electronic state, with the spin free and the atoms held. The structures, the band edges, any change in a larger supercell and any hydrogen-like estimate are taken from the first calculation, so those aren't checked.", "levels_above_valence_band": {"(+3/+1)": {"VASP_eV": 2.56, "dft_eV": 2.6, "difference_as_percent_of_the_gap": 0.6}, "(+1/−1)": {"VASP_eV": 4.82, "dft_eV": 4.82, "difference_as_percent_of_the_gap": 0.1}, "(−1/−2)": {"VASP_eV": 7.37, "dft_eV": 7.38, "difference_as_percent_of_the_gap": 0.1}}, "formation_energy_from_the_elements_in_mid_gap": {"VASP_eV": 3.6, "dft_eV": 3.51, "difference_as_percent": -2.5}, "search_by_charge": {"+3": "It found no state more than 0.05 eV lower.", "+1": "It found no state more than 0.05 eV lower.", "−1": "It found no state more than 0.05 eV lower.", "−2": "It found no state more than 0.05 eV lower."}}, "g0w0": {"method": "Our DFT code ran G₀W₀ from r²SCAN, without spin–orbit coupling, on the host's own cell, with a k-mesh of 3×3×3, and on the defect's closed shells, with the supercell's 72 sites and one k-point. A closed shell's quasiparticle gives the level with the atoms held, and our own code corrects that for the cell's size, taking its charge as a point. VASP's energy of the relaxation that follows is added where an electron leaves, and subtracted where one arrives. A level that takes several electrons at once is the mean of its steps. These levels weren't converged in the cell's size or checked against measurements, and a d or f level can depend strongly on the functional from which G₀W₀ starts.", "host's_gap_eV": 9.7, "levels": {"(+3/+1)": {"r²SCAN's_level_as_percent_of_HSE06's_gap": 33, "no_value_in_G₀W₀": "Some of the charge went to a band."}, "(+1/−1)": {"r²SCAN's_level_as_percent_of_HSE06's_gap": 62, "G₀W₀'s_level_above_its_valence_band_eV": 5.91, "as_percent_of_its_gap": 61, "steps": [{"from_charge": 1, "to_charge": 0, "G₀W₀'s_level_with_the_atoms_held_eV": 8.2, "r²SCAN's_relaxation_energy_eV": 1.75, "change_in_a_larger_supercell_eV": -0.38}, {"from_charge": -1, "to_charge": 0, "G₀W₀'s_level_with_the_atoms_held_eV": 4.25, "r²SCAN's_relaxation_energy_eV": 1.52, "change_in_a_larger_supercell_eV": -0.03}]}, "(−1/−2)": {"r²SCAN's_level_as_percent_of_HSE06's_gap": 95, "G₀W₀'s_level_above_its_valence_band_eV": 8.72, "as_percent_of_its_gap": 90, "steps": [{"from_charge": -1, "to_charge": -2, "G₀W₀'s_level_with_the_atoms_held_eV": 10.03, "r²SCAN's_relaxation_energy_eV": 1.33, "change_in_a_larger_supercell_eV": 0.02}]}}}}, "HSE06": {"method": {"name": "HSE06 supercell at one k-point, with the atoms relaxed from where r²SCAN left them after a search in PBEsol, and also from where the other hybrid did, and corrected for its size, with r²SCAN's changes of energy in a larger supercell of 162 atoms", "program": "Our DFT code, after the semilocal runs in VASP 6.6.1, with our own scripts for the search, the relaxations and the size correction", "known_error": "As it's run here, against 9 measured levels of interstitials (all in Si or Ge), this method was 0.13 eV off on average, or 12% of the gap (28% at worst), where guessing mid-gap is 26% off. Any that it didn't find in the gap (2) count as at its edge. That missed our pass mark, since it lacked over a fifth of the levels. It gave no value for 1 more. The tests of the method as it's run here weren't blind: the calculation, and our rules for which values count, were refined after results on those cases had been seen, though nothing was fitted to them."}, "values": {"host_band_gap_eV": 7.82, "stable_charges": [3, 1, -1, -2], "transition_levels": [{"charges": "+3/+1", "above_valence_band_eV": 2.62, "below_conduction_band_eV": 5.21}, {"charges": "+1/-1", "above_valence_band_eV": 4.83, "below_conduction_band_eV": 3.0}, {"charges": "-1/-2", "above_valence_band_eV": 7.39, "below_conduction_band_eV": 0.44}]}}, "DD-RSH-CAM": {"method": {"name": "DD-RSH-CAM supercell at one k-point, with the atoms relaxed from where r²SCAN left them after a search in PBEsol, and also from where the other hybrid did, and corrected for its size, with r²SCAN's changes of energy in a larger supercell of 162 atoms", "program": "Our DFT code, after the semilocal runs in VASP 6.6.1, with our own scripts for the search, the relaxations and the size correction", "known_error": "As it's run here, against 9 measured levels of interstitials (all in Si or Ge), this method was 0.23 eV off on average, or 20% of the gap (54% at worst), and mostly too high, where guessing mid-gap is 26% off. Any that it didn't find in the gap (2) count as at its edge. That missed our pass mark, since it lacked over a fifth of the levels. It gave no value for 1 more. The tests of the method as it's run here weren't blind: the calculation, and our rules for which values count, were refined after results on those cases had been seen, though nothing was fitted to them."}, "values": {"host_band_gap_eV": 10.96, "stable_charges": [3, 1, -1, -2], "further_charges_may_be_stable": true, "transition_levels": [{"charges": "+3/+1", "above_valence_band_eV": 4.58, "below_conduction_band_eV": 6.38}, {"charges": "+1/-1", "above_valence_band_eV": 7.14, "below_conduction_band_eV": 3.83}, {"charges": "-1/-2", "above_valence_band_eV": 9.63, "below_conduction_band_eV": 1.33}]}}}, "formation_energy_from_the_elements_in_mid_gap": {"about": "The guest comes from its element at 0 K, and any atom that it replaces returns to its own, so no compound limits their chemical potentials. The Fermi level is in the middle of HSE06's gap, and each method has its own lowest charge there. The elements have r²SCAN's structures and magnetic orders in each method, but for weak moments and moves worth under 0.05 eV, and any change that r²SCAN found in a larger supercell is added in each, except as the notes on HSE06 say. Unless it's noted otherwise, the r²SCAN and rev-vdW-DF2 values are VASP's, shifted by our DFT code's difference from it on single points in r²SCAN. The HSE06 value comes from the same code and supercells as its levels, with no dispersion forces. The rev-vdW-DF2 value comes from single points in VASP on r²SCAN's structures and spins, at each charge within 0.5 eV of the lowest in r²SCAN. HSE06's and rev-vdW-DF2's formation energies haven't been checked against measurements.", "r²SCAN": {"program": "VASP, shifted towards our DFT code", "charge": 1, "energy_eV": 3.51}, "HSE06": {"program": "our DFT code", "charge": 1, "energy_eV": 3.56, "by_charge_with_fermi_level_at_valence_band_top_eV": {"+3": -5.58, "+1": -0.35, "−1": 9.3, "−2": 16.69}}, "rev-vdW-DF2": {"program": "VASP, shifted towards our DFT code", "charge": 1, "energy_eV": 3.32}, "agreement": {"on_the_sign": "they agree", "spread_eV": 0.24, "spread_as_percent_of_the_mean_size": 7}}, "explaining_quantities": {"about": "These are for the first supercell, and the charges that came out stable, except those whose energy is only an estimate. Each functional relaxes from the last one's structure, and stops once it's predicted to gain under 8 meV more (16 in r²SCAN, after its first step), so distances may be a few hundredths of an Å off its own minimum, or still the last one's. One k-point can split bonds that should be equal, by as much as 6% for a soft centre in a narrow gap, and so a splitting of that size doesn't show a real distortion. A guest's move off its site may be false too. Orbitals are Kohn–Sham ones at the supercell's one k-point, which misses the band edges, and count from that functional's own valence-band top with no correction for the cell's charge, so they aren't transition levels. The nearest atoms needn't all be bonded.", "host_band_edges_on_r²SCAN's_structure_with_the_mean_potentials_aligned": {"r²SCAN": {"valence_band_top_eV": 0.0, "conduction_band_bottom_eV": 6.6}, "HSE06": {"valence_band_top_eV": -0.89, "conduction_band_bottom_eV": 6.9}}, "host_static_permittivity_in_r²SCAN_principal_values": [4.4, 4.4, 4.6], "r²SCAN": {"moments_and_shares": "within VASP's atomic spheres", "by_charge": {"+3": {"nearest_atoms_Å": {"O": [1.51, 1.51, 1.52, 1.52]}, "largest_move_of_a_host_atom_Å": 0.65, "the_cell's_moment_μB": 0, "highest_filled_orbital": {"eV": -0.09, "percent_on_the_guest": 0}, "lowest_empty_orbital": {"eV": 6.19, "percent_on_the_guest": 5}}, "+1": {"nearest_atoms_Å": {"O": [1.31, 1.51, 2.69], "Si": [1.99]}, "largest_move_of_a_host_atom_Å": 1.35, "the_cell's_moment_μB": 0, "highest_filled_orbital": {"eV": 0.29, "percent_on_the_guest": 18}, "lowest_empty_orbital": {"eV": 5.61, "percent_on_the_guest": 58}}, "-1": {"nearest_atoms_Å": {"O": [1.3, 2.8], "Si": [1.95, 1.97]}, "largest_move_of_a_host_atom_Å": 1.67, "the_cell's_moment_μB": 0, "highest_filled_orbital": {"eV": 3.14, "percent_on_the_guest": 15}, "lowest_empty_orbital": {"eV": 5.95, "percent_on_the_guest": 46}}, "-2": {"nearest_atoms_Å": {"O": [1.43, 2.72], "Si": [1.89, 1.9]}, "largest_move_of_a_host_atom_Å": 1.93, "the_cell's_moment_μB": 1, "moment_on_the_guest_μB": 0.27, "highest_filled_orbital": {"eV": 5.09, "percent_on_the_guest": 52}, "lowest_empty_orbital": {"eV": 6.82, "percent_on_the_guest": 40}}}}, "HSE06": {"moments_and_shares": "Hirshfeld's and Voronoi's, in our DFT code", "by_charge": {"+3": {"nearest_atoms_Å": {"O": [1.5, 1.5, 1.52, 1.52]}, "largest_move_of_a_host_atom_Å": 0.66, "the_cell's_moment_μB": 0, "highest_filled_orbital": {"eV": -0.1, "percent_on_the_guest": 0}, "lowest_empty_orbital": {"eV": 7.44, "percent_on_the_guest": 3}}, "+1": {"nearest_atoms_Å": {"O": [1.3, 1.51, 2.69], "Si": [2.0]}, "largest_move_of_a_host_atom_Å": 1.35, "the_cell's_moment_μB": 0, "highest_filled_orbital": {"eV": 0.47, "percent_on_the_guest": 25}, "lowest_empty_orbital": {"eV": 6.87, "percent_on_the_guest": 52}}, "-1": {"nearest_atoms_Å": {"O": [1.3, 2.81], "Si": [1.95, 1.96]}, "the_cell's_moment_μB": 0, "highest_filled_orbital": {"eV": 3.31, "percent_on_the_guest": 23}, "lowest_empty_orbital": {"eV": 7.21, "percent_on_the_guest": 46}}, "-2": {"nearest_atoms_Å": {"O": [1.43, 2.71], "Si": [1.89, 1.9]}, "largest_move_of_a_host_atom_Å": 1.95, "the_cell's_moment_μB": 1, "moment_on_the_guest_μB": 0.45, "highest_filled_orbital": {"eV": 5.53, "percent_on_the_guest": 53}, "lowest_empty_orbital": {"eV": 7.91, "percent_on_the_guest": 41}}}}, "DD-RSH-CAM": {"moments_and_shares": "Hirshfeld's and Voronoi's, in our DFT code", "by_charge": {"+3": {"nearest_atoms_Å": {"O": [1.48, 1.48, 1.49, 1.49]}, "largest_move_of_a_host_atom_Å": 0.67, "the_cell's_moment_μB": 0, "highest_filled_orbital": {"eV": -0.1, "percent_on_the_guest": 0}, "lowest_empty_orbital": {"eV": 10.64, "percent_on_the_guest": 2}}, "+1": {"nearest_atoms_Å": {"O": [1.29, 1.48, 2.68], "Si": [2.01]}, "largest_move_of_a_host_atom_Å": 1.43, "the_cell's_moment_μB": 0, "highest_filled_orbital": {"eV": 0.85, "percent_on_the_guest": 31}, "lowest_empty_orbital": {"eV": 10.21, "percent_on_the_guest": 50}}, "-1": {"nearest_atoms_Å": {"O": [1.3, 2.79], "Si": [1.96, 1.97]}, "largest_move_of_a_host_atom_Å": 1.74, "the_cell's_moment_μB": 0, "highest_filled_orbital": {"eV": 3.93, "percent_on_the_guest": 26}, "lowest_empty_orbital": {"eV": 10.43, "percent_on_the_guest": 46}}, "-2": {"nearest_atoms_Å": {"O": [1.43, 2.69], "Si": [1.9, 1.91]}, "largest_move_of_a_host_atom_Å": 2.06, "the_cell's_moment_μB": 1, "moment_on_the_guest_μB": 0.47, "highest_filled_orbital": {"eV": 6.55, "percent_on_the_guest": 56}, "lowest_empty_orbital": {"eV": 11.19, "percent_on_the_guest": 37}}}}}, "structure": {"host": {"relaxed_in": "r²SCAN", "relaxed_by": "our DFT code", "cell": {"a": 4.92, "c": 5.416}, "sites": [["Si", "3a", 0.4689, 0, "2/3"], ["O", "6c", 0.1439, 0.7308, 0.5489]], "starting_structure": "a measured one from the Crystallography Open Database"}, "defect_in_r²SCAN": {"supercell_vectors_Å": [[-4.92, -8.521, 0.0], [-9.839, 0.0, 0.0], [0.0, 0.0, -10.832]], "the_16_nearest_atoms_from_the_guest_by_charge_Å": {"+3": [["O", 1.05, -0.58, 0.91], ["O", -0.02, -1.2, -0.91], ["O", 0.25, 1.35, -0.66], ["O", -1.3, 0.45, 0.66], ["Si", -1.18, 2.04, 0.0], ["Si", 1.18, -2.05, 0.0], ["Si", 2.27, 0.25, 1.9], ["Si", -1.35, -1.85, -1.89], ["Si", 1.29, 2.16, -1.89], ["Si", -2.52, -0.04, 1.9], ["O", -1.88, -0.49, -2.51], ["O", 1.36, 1.38, 2.52], ["O", -0.94, 3.09, 1.14], ["O", -2.21, 2.37, -1.12], ["O", -2.24, -2.5, -0.74], ["O", 3.28, 0.7, 0.76]], "+1": [["O", -0.92, 0.68, -0.63], ["O", 1.34, 0.71, -0.05], ["Si", -0.36, -1.79, 0.8], ["O", 1.71, -1.11, -1.76], ["Si", 2.6, -0.08, -0.92], ["Si", 1.49, 2.25, 0.73], ["Si", -2.38, 0.52, -1.38], ["O", 1.03, -2.18, 1.5], ["O", 0.5, 2.02, 1.96], ["O", -0.66, -2.77, -0.45], ["O", -1.58, -1.89, 1.85], ["O", -2.89, -0.98, -1.61], ["O", 1.05, 3.36, -0.31], ["O", 3.52, -0.7, 0.21], ["O", -2.01, 1.17, -2.79], ["O", -1.9, 2.8, 1.34]], "-1": [["O", -1.17, -0.16, 0.56], ["Si", 1.34, 1.31, 0.55], ["Si", 0.2, -1.25, -1.5], ["O", -0.44, -2.63, -0.87], ["O", 0.56, 2.66, 1.02], ["O", 2.26, 1.7, -0.75], ["O", -0.74, -0.72, -2.74], ["Si", -2.13, -0.7, 1.99], ["O", 2.32, 0.76, 1.76], ["O", -0.75, -0.55, 2.89], ["O", 1.67, -1.54, -2.17], ["O", -2.36, -2.11, 1.12], ["O", 2.73, -1.75, 1.02], ["Si", -1.33, -3.11, 0.41], ["O", -2.75, 1.92, -0.65], ["O", -3.08, 0.64, 1.74]], "-2": [["O", -0.77, -0.86, 0.84], ["Si", 0.15, -0.99, -1.61], ["Si", 1.07, 1.5, 0.45], ["O", -0.56, -2.41, -1.13], ["Si", -1.29, -2.62, 0.37], ["O", 2.15, 1.12, 1.68], ["O", 2.01, 2.06, -0.8], ["Si", -2.15, -0.62, 2.03], ["O", 0.29, 2.87, 0.95], ["O", -0.72, -0.45, -2.92], ["O", 1.64, -1.26, -2.28], ["O", -2.74, 0.79, 1.4], ["O", 2.76, -1.42, 0.97], ["O", -0.99, -0.16, 3.13], ["Si", 2.6, -0.35, 2.18], ["O", -2.59, -2.03, 1.25]]}}}, "notes": {"on all the methods": ["Charges from +3 to −3 were calculated, in a supercell of 72 atoms whose images lie 9.8 Å apart. There, at one mean-value k-point, away from Γ, VASP relaxed 122 defect structures with PBEsol, and then, with r²SCAN, the best at each charge that the defect held. A relaxation stops, often at its first step in the second functional, once it is predicted to gain under 4 meV more in the first or 8 meV in the second (16 after its first step), and that gain is counted. One that runs out of steps may have up to 50 meV left. The size correction (after Kumagai and Oba) uses a static permittivity of 4.4 to 4.6 by axis. Of the structures in PBEsol, 60 began from random places, at charges of +3, +1, 0, −1 and −2. Where PBEsol left other forms near the best there, the lowest few were relaxed in r²SCAN too. Last, eleven in PBEsol began from the best structure of a nearby charge. That stage, with its finds carried to nearby charges, lowered the first supercell's own state by 1.02 eV at +1 and 0.32 eV at 0. Since the first supercell's size can decide between close structures, four more of them, at charges of +1 and 0, were relaxed in r²SCAN in a larger one too. No clearly lower state came of that.", "At a charge of +1 even the tetrahedra far from the defect turn, though they keep their bonds, so the energy there depends more than usual on the cell's size.", "Only its likeliest places and some random ones were calculated, so a lower one may have been missed.", "A guest that takes a host atom's site, and leaves that atom between the others, can count as this defect too, but the search often misses such forms. The values aren't compared with those of the two as separate defects, which may cost less.", "Only the nearest neighbours are listed, so longer bonds may be left out.", "Every value leaves out spin–orbit coupling, which in r²SCAN hardly changes the host's gap.", "The host was relaxed with its symmetry kept. On a coarser k-mesh that both codes took, VASP's gap with the supercell's PAW files differs from our DFT code's in HSE06 by −0.005 eV (−0.1%), and in DD-RSH-CAM by −0.001 eV (+0.0%).", "DD-RSH-CAM's share of exact exchange comes from the electronic permittivity in r²SCAN, and wasn't made self-consistent. Fitted to the screening in the random-phase approximation on r²SCAN's bands, its inverse range is 1.42 Å⁻¹.", "The search can still miss a lower structure. In 91 settled defects of a random sample, twelve further random starting structures at each charge that they held lowered the least energy at some Fermi level by over 0.1 eV in 11, in r²SCAN's first supercell. The median of those falls was 0.4 eV (17% of the gap), and the largest 1.9 eV. Counting unstable charges too, 27 of 424 states fell by over 0.1 eV. This record's values include no such further random structures.", "At a charge of 0, the stage with random starts replaced the search's earlier state, for a gain of under 0.5 eV. That earlier state may not have gone on to any larger supercell or hybrid, where it could be the lower. ", "To scale any error here, 0.1 eV is 1.3% of this crystal's gap in HSE06. The tests and other runs of ours that the methods' notes cite mostly used earlier builds of the programs."], "on r²SCAN": ["Aligned by the mean electrostatic potential, HSE06's valence-band top lies 0.89 eV below r²SCAN's, and its conduction-band bottom 0.30 eV above r²SCAN's, whose gap is 6.60 eV with the supercell's settings. Unless it is said below, a deep level stays put while those edges move, so its depth changes by that edge's shift.", "With r²SCAN, VASP also relaxed the states that are stable or nearly so in a larger supercell, of 162 atoms whose images lie 13.8 Å apart, and corrected them likewise. That changed their energies by +0.03 eV at +3, −0.36 eV at +2, +0.25 eV at +1, −0.13 eV at 0, −0.16 eV at −1 and −0.14 eV at −2. The results include those changes, while the structures and the relaxation that follows a capture are the first cell's. Any other charge takes the change of the nearest one that was repeated. Counting from the valence-band top, the first cell alone gave (+3/+1) at 2.45 eV; (+1/−1) at 5.02 eV; (−1/−2) at 7.35 eV. A still larger cell might move (+3/+1), (+1/−1) and the formation energy by up to as much again, either way. For the charge +2 the larger cell seems to have fallen into a lower form. Relaxed again in r²SCAN from HSE06's structure, the first cell reaches a like one, 0.21 eV below its earlier state. So at that charge r²SCAN's structure, orbitals and any capture are that form's, as are any single points on it, while its energy is still the larger cell's.", "The level (+3/+1) takes more than one electron at once (negative U), and there the charge +2 lies 0.84 eV higher. The level (+1/−1) takes more than one electron at once, but there the charge 0 lies 0.04 eV higher, so near that a negative U isn't shown.", "At a charge of +3, it has 4 O at 1.52 Å. At a charge of +1, it has 2 O at 1.31 to 1.51 Å, and one O atom has moved 1.3 Å off its site. At a charge of −1, it has 1 O at 1.30 Å, and one O atom has moved 1.7 Å off its site. At a charge of −2, with one unpaired electron and 63% of the atoms' spin on one B, it has 1 O at 1.43 Å, and one O atom has moved 1.9 Å off its site.", "At a charge of −3 it or the atoms near it can rearrange, but the best such structure that was found misses being stable by 0.79 eV where it comes nearest: it has 1 O at 1.50 Å, and one O atom has moved 2.0 Å off its site.", "From its element at 0 K, whatever else that would form, it costs 0.12 eV less.", "At a charge of −1 the defect can capture a hole from the valence-band top, which frees 4.78 eV. The atoms then rearrange, by 11.2 amu^½ Å in mass-weighted distance, and give 1.52 eV to phonons, so the emission peaks at 3.26 eV. Of that relaxation, 0.37 eV is the correction for the cell's size, mostly for the ions' polarisation beyond it. The motion and its forces are only those within the cell. An atom moves by 1.5 Å or more, even to the nearest copy of the final structure. Any error in HSE06's gap passes into these energies. This capture is at the level (0/−1), 4.78 eV above the valence-band top and 3.01 eV below the conduction-band bottom. That isn't among the levels above, since the state at a charge of 0 misses being stable by 0.04 eV where it comes nearest. In that state, with one unpaired electron and 67% of the atoms' spin on one B, it has 1 O at 1.32 Å, and 2 O atoms have moved 1.3 to 1.5 Å off their sites. One pair of parabolas doesn't describe so long a move, so the phonons' energy, the Huang–Rhys factor and the barrier can't be trusted. The hole is taken from its band's edge, though by this method it first traps itself in this crystal, by 0.68 eV, which would lower the zero-phonon line by as much. In our tests of an earlier version of this method in GaN, emission peaks were 0.15 to 0.9 eV too low, or 4 to 26% of its gap.", "O₂ is taken as no richer than at 1000 K and 1 bar, and all else is at 0 K. With the Fermi level less than 1.79 eV above the valence-band top its energy is below zero, so it would form until it had pushed the Fermi level back.", "The size correction reaches 4.0 eV in the first supercell, so the energy at a charge of +3, +2 and −3 is less sure. HSE06 often makes so wide a gap too narrow, by a few tenths of an eV or, in the widest, by over 2 eV, so levels may lie further from one edge or both than is given, and one just inside the true gap may be missed. The edges' error also passes into the formation energies of charged states, and of those with a shallow or localised carrier.", "The chemical potentials rest on energies at 0 K in r²SCAN, by our DFT code, of the elements, the host and any competing phases, each relaxed within its symmetry and searched for lower magnetic states in small cells. Those phases were picked from lists of known and predicted crystals by earlier calculations and learned potentials' estimates, so one may have been missed. Unmeasured cells that seem to be only the host with a little of the guest weren't counted.", "At a charge of −1 and −2 it has in effect taken one O's site in the first supercell, so the atom without a site is the host's."], "on HSE06": ["Our DFT code then relaxed the perfect cell and eight of the defect's structures in HSE06, on the same lattice. The perfect cell's atoms moved by up to 0.02 Å, which gained 0.04 eV, and the defect's structures were given the same moves beforehand. The valence-band top and the gap of 7.82 eV are HSE06's by our DFT code for the crystal's own cell, whose atoms were relaxed likewise, but on a k-mesh and with its symmetry kept. That widened the gap by 0.03 eV.", "At each structure's end our DFT code searched for a lower electronic state, with the net spin free. The atoms were held in that search, so it can miss a state that is lower only once they have moved. For the states that count it found none more than 0.03 eV lower.", "At a charge of −1 the defect was also relaxed from the structure and spin that it has in DD-RSH-CAM, which gave no clearly lower state that it holds tightly.", "With r²SCAN, VASP also relaxed the states that are stable or nearly so in a larger supercell, of 162 atoms whose images lie 13.8 Å apart, and corrected them likewise. That changed their energies by +0.03 eV at +3, −0.36 eV at +2, +0.25 eV at +1, −0.13 eV at 0, −0.16 eV at −1 and −0.14 eV at −2. HSE06 wasn't run in that cell, and its energies at those charges are given the same changes. A still larger cell might move a level by up to as much again, either way. Any other charge takes the change of the nearest one that was repeated. An exception is a charge of +2, where HSE06's energy is changed by −0.16 eV instead. There the larger cell seems to have fallen into a lower form that HSE06's cell already has, and whose gain would otherwise count twice. Relaxed in r²SCAN from HSE06's structure, and corrected likewise, the first cell too ends below its earlier energy, by at least the part that is left out.", "As the Fermi level rises through the gap, the defect's charge goes from +3 to +1, then −1, then −2. (+3/+1) lies 2.62 eV above the valence-band top and 5.21 eV below the conduction-band bottom. It takes more than one electron at once (negative U), and there the charge +2 lies 0.91 eV higher. (+1/−1) lies 4.83 eV above the valence-band top and 3.00 eV below the conduction-band bottom. It takes more than one electron at once (negative U), and there the charge 0 lies 0.17 eV higher. (−1/−2) lies 7.39 eV above the valence-band top and 0.44 eV below the conduction-band bottom.", "Counting from the valence-band top, the study from r²SCAN's energies, in HSE06's gap of 7.79 eV on r²SCAN's structure, has (+3/+1) at 2.55 eV; (+1/−1) at 4.82 eV; (−1/−2) at 7.37 eV.", "At a charge of +3, it has 4 O at 1.51 Å. At a charge of +1, it has 2 O at 1.30 to 1.51 Å, and one O atom has moved 1.4 Å off its site. At a charge of −1, it has 1 O at 1.30 Å, and one O atom has moved 1.7 Å off its site. At a charge of −2, with one unpaired electron and 45% of the atoms' spin on one B, it has 1 O at 1.43 Å, and one O atom has moved 2.0 Å off its site.", "At a charge of −3 it can rearrange, but the best such structure that was found misses being stable by 0.67 eV where it comes nearest: it has 1 O at 1.49 Å, and one O atom has moved 2.1 Å off its site.", "The defect's own relaxation in HSE06 gained 0.02 eV at +3, 0.18 eV at +2, 0.02 eV at +1, 0.02 eV at 0, 0.02 eV at −1, 0.03 eV at −2 and 0.03 eV at −3.", "The following capture's numbers are only for information, and aren't settled, since one of its two states isn't counted as stable. At a charge of −1 the defect can capture a hole from the valence-band top, which frees 4.65 eV. Of that relaxation, 0.38 eV is the correction for the cell's size, mostly for the ions' polarisation beyond it. The motion and its forces are only those within the cell. An atom moves by 1.5 Å or more, even to the nearest copy of the final structure. By the forces that set off that motion, the phonons' mean energy is 87 meV, and so the Huang–Rhys factor is 19. That makes the band 0.89 eV wide at half its height in the cold, and 0.93 eV at 300 K. The two states' parabolas cross 1.3 eV up, which is the classical barrier to capture without light. Any error in HSE06's gap passes into these energies. This capture is at the level (0/−1), 4.65 eV above the valence-band top and 3.17 eV below the conduction-band bottom. That isn't among the levels above, since the state at a charge of 0 misses being stable by 0.17 eV where it comes nearest. In that state, with one unpaired electron and 54% of the atoms' spin on one B, it has 1 O at 1.31 Å, and 2 O atoms have moved 1.3 to 1.5 Å off their sites.", "HSE06 often makes so wide a gap too narrow, by a few tenths of an eV or, in the widest, by over 2 eV, so levels may lie further from one edge or both than is given, and one just inside the true gap may be missed.", "At a charge of −1 and −2 it has in effect taken one O's site in the first supercell, so the atom without a site is the host's."], "on DD-RSH-CAM": ["Our DFT code then relaxed the perfect cell and eight of the defect's structures in DD-RSH-CAM, on the same lattice. The perfect cell's atoms moved by up to 0.10 Å, which gained 1.10 eV, and the defect's structures were given the same moves beforehand. The valence-band top and the gap of 10.96 eV are DD-RSH-CAM's by our DFT code for the crystal's own cell, whose atoms were relaxed likewise, but on a k-mesh and with its symmetry kept. That widened the gap by 0.13 eV. DD-RSH-CAM's share of exact exchange falls from 100% at short range to 42% at long range, which is the inverse of the crystal's electronic permittivity, and is half way between at 0.3 Å.", "At each structure's end our DFT code searched for a lower electronic state, with the net spin free. The atoms were held in that search, so it can miss a state that is lower only once they have moved. For the states that count it found none more than 0.03 eV lower.", "At a charge of −1 the defect was also relaxed from the structure and spin that it has in HSE06, which gave no clearly lower state that it holds tightly.", "With r²SCAN, VASP also relaxed the states that are stable or nearly so in a larger supercell, of 162 atoms whose images lie 13.8 Å apart, and corrected them likewise. That changed their energies by +0.03 eV at +3, −0.36 eV at +2, +0.25 eV at +1, −0.13 eV at 0, −0.16 eV at −1 and −0.14 eV at −2. DD-RSH-CAM wasn't run in that cell, and its energies at those charges are given the same changes. A still larger cell might move a level by up to as much again, either way. Any other charge takes the change of the nearest one that was repeated. An exception is a charge of +2, where DD-RSH-CAM's energy is changed by −0.20 eV instead. There the larger cell seems to have fallen into a lower form that DD-RSH-CAM's cell already has, and whose gain would otherwise count twice. Relaxed in r²SCAN from DD-RSH-CAM's structure, and corrected likewise, the first cell too ends below its earlier energy, by at least the part that is left out.", "As the Fermi level rises through the gap, the defect's charge goes from +3 to +1, then −1, then −2. (+3/+1) lies 4.58 eV above the valence-band top and 6.38 eV below the conduction-band bottom. It takes more than one electron at once (negative U), and there the charge +2 lies 0.98 eV higher. (+1/−1) lies 7.14 eV above the valence-band top and 3.83 eV below the conduction-band bottom. It takes more than one electron at once, but there the charge 0 lies 0.07 eV higher, so near that a negative U isn't shown. (−1/−2) lies 9.63 eV above the valence-band top and 1.33 eV below the conduction-band bottom.", "Counting from the valence-band top, the study from r²SCAN's energies, in HSE06's gap of 7.8 eV, has (+3/+1) at 2.55 eV; (+1/−1) at 4.82 eV; (−1/−2) at 7.37 eV. That puts (+3/+1) 5.24 eV, (+1/−1) 2.98 eV and (−1/−2) 0.42 eV below HSE06's conduction-band bottom.", "At a charge of +3, it has 4 O at 1.48 Å. At a charge of +1, it has 2 O at 1.29 to 1.48 Å, and one O atom has moved 1.4 Å off its site. At a charge of −1, it has 1 O at 1.30 Å, and one O atom has moved 1.7 Å off its site. At a charge of −2, with one unpaired electron and 47% of the atoms' spin on one B, it has 1 O at 1.43 Å, and one O atom has moved 2.1 Å off its site.", "At a charge of −3 it can rearrange, but the best such structure that was found misses being stable by 0.06 eV where it comes nearest: it has 1 O at 1.49 Å, and one O atom has moved 2.2 Å off its site.", "The defect's own relaxation in DD-RSH-CAM gained 0.26 eV at +3, 0.57 eV at +2, 0.37 eV at +1, 0.30 eV at 0, 0.44 eV at −1, 0.50 eV at −2 and 0.53 eV at −3.", "The following capture's numbers are only for information, and aren't settled, since one of its two states isn't counted as stable. At a charge of −1 the defect can capture a hole from the valence-band top, which frees 7.06 eV. Of that relaxation, 0.39 eV is the correction for the cell's size, mostly for the ions' polarisation beyond it. The motion and its forces are only those within the cell. An atom moves by 1.5 Å or more, even to the nearest copy of the final structure. By the forces that set off that motion, the phonons' mean energy is 88 meV, and so the Huang–Rhys factor is 26. That makes the band 1.05 eV wide at half its height in the cold, and 1.09 eV at 300 K. The two states' parabolas cross 2.6 eV up, which is the classical barrier to capture without light. Any error in DD-RSH-CAM's gap passes into these energies. This capture is at the level (0/−1), 7.06 eV above the valence-band top and 3.90 eV below the conduction-band bottom. That isn't among the levels above, since the state at a charge of 0 misses being stable by 0.07 eV where it comes nearest. In that state, with one unpaired electron and 55% of the atoms' spin on one B, it has 1 O at 1.29 Å, and 2 O atoms have moved 1.2 to 1.4 Å off their sites.", "In our tests on oxides of Zn, Cd or main-group metals, DD-RSH-CAM's gap was usually wider than the measured one, in nine of them by 0.7 eV on average. So this gap may be too wide, and levels may lie nearer one edge or both than is given.", "At a charge of −1 it has in effect taken one O's site in the first supercell, so the atom without a site is the host's."]}, "run_times": ["HSE06 single point, with a search for lower states, in our DFT code, 2 runs (72 to 73 atoms): 12 to 15 s each on one H200.", "HSE06 relaxation, with a search for lower states, in our DFT code, 5 runs (72 to 73 atoms): 12 to 19 s each on one H200.", "HSE06 band edges of the host in our DFT code (9 atoms): 10 s on 16 vCPUs (AMD EPYC).", "HSE06 relaxation of the host's own cell in our DFT code (9 atoms): 19 s on 8 vCPUs (AMD EPYC).", "HSE06 band edges of the host in our DFT code (9 atoms): 29 s on 8 vCPUs (Intel Xeon).", "HSE06 relaxation, with a search for lower states, in our DFT code, 5 runs (72 to 73 atoms): 14 to 26 s each on one H100.", "DD-RSH-CAM single point, with a search for lower states, in our DFT code, 2 runs (72 to 73 atoms): 16 to 20 s each on one H200.", "DD-RSH-CAM relaxation, with a search for lower states, in our DFT code, 5 runs (72 to 73 atoms): 19 to 30 s each on one H200.", "DD-RSH-CAM band edges of the host in our DFT code (9 atoms): 22 s on 16 vCPUs (AMD EPYC).", "DD-RSH-CAM relaxation of the host's own cell in our DFT code (9 atoms): 56 s on 8 vCPUs (AMD EPYC).", "DD-RSH-CAM band edges of the host in our DFT code (9 atoms): 30 s on 8 vCPUs (AMD EPYC).", "DD-RSH-CAM relaxation, with a search for lower states, in our DFT code, 5 runs (73 atoms): 22 to 33 s each on one H100.", "HSE06 relaxation, with a search for lower states, in our DFT code (73 atoms): 464 s on 8 vCPUs (Intel Xeon).", "DD-RSH-CAM relaxation, with a search for lower states, in our DFT code (73 atoms): 746 s on 8 vCPUs (Intel Xeon).", "HSE06 single point of a reference in our DFT code (12 atoms): 20 s on 8 vCPUs (AMD EPYC).", "r²SCAN single point, with a search for lower states, in our DFT code, 5 runs (72 to 73 atoms): 25 to 46 s each on 8 vCPUs (AMD EPYC, Intel Xeon).", "r²SCAN single point of a reference in our DFT code (12 atoms): 4 s on 8 vCPUs (AMD EPYC).", "G₀W₀ of the host in our DFT code (9 atoms): 6 s on 16 vCPUs (AMD EPYC).", "G₀W₀ of a doped supercell in our DFT code, 3 runs (73 atoms): 35 to 58 s each on 16 vCPUs (AMD EPYC)."]}